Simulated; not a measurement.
{"formula": "YAu2In", "space_group": "Fm-3m", "property": "relaxed structure and formation energy", "method": {"name": "r²SCAN", "program": "dft", "known_error": "On alloys and other crystals with few anions or none in our tests, it missed measured formation enthalpies by 0.05 eV per atom and volumes by 1.5% on average."}, "notes": ["A learned potential took the relaxation's first steps, and DFT finished it. No distortion of lower symmetry was looked for, except any that an order of spins or orbitals brings, so the crystal may be unstable against one.", "The values with spin–orbit coupling rest on a further run, with no atom moved. All the others leave it out.", "The hull is built from a list of measured and predicted phases of these elements, in the same method. Most of those were relaxed by a learned potential and then loosely by DFT, which in a few left the potential's cell as it was.", "In our tests the cohesive energies of 22 transition metals missed by 0.4 eV per atom on average, and a compound carries its elements' errors in proportion.", "The states at the Fermi level are averaged over about 0.1 eV.", "The formation energy is relative to hcp Y (ferromagnetic in r²SCAN, unlike the real metal; the moments lower it by about 40 meV per atom), fcc Au and tetragonal In."], "structure": {"cell": {"a": 6.951}, "sites": [["Y", "4a", 0, 0, 0], ["Au", "8c", 0.25, 0.25, 0.25], ["In", "4b", 0.5, 0.5, 0.5]], "relaxed_in": "r²SCAN", "before_relaxation": {"source": "a measured one from the Crystallography Open Database", "space_group": "Fm-3m", "cell": {"a": 6.893}, "sites": [["Y", "4a", 0, 0, 0], ["Au", "8c", 0.25, 0.25, 0.25], ["In", "4b", 0.5, 0.5, 0.5]]}}, "values": {"formation_energy_eV_per_atom": -0.774, "energy_above_hull_meV_per_atom": 0, "cohesive_energy_eV_per_atom": 4.12, "band_gap_eV": 0.0, "states_at_fermi_level_per_eV_per_atom": 0.39, "unenhanced_sommerfeld_coefficient_mJ_per_K2_per_mol_of_atoms": 0.92, "density_g_per_cm3": 11.82, "volume_Å3_per_atom": 20.99, "magnetic_order": "none", "formation_energy_with_spin_orbit_eV_per_atom": -0.781, "band_gap_with_spin_orbit_eV": 0.0, "states_at_fermi_level_with_spin_orbit_per_eV_per_atom": 0.39, "dimensions_of_bonding": 3, "is_polar": false, "nearest_neighbours_Å": {"Au–In": 3.01, "Y–Au": 3.01}, "neighbours": {"Y": "8 Au at 3.01 Å and 6 In at 3.48 Å", "Au": "4 Y at 3.01 Å, 4 In at 3.01 Å and 6 Au at 3.48 Å", "In": "8 Au at 3.01 Å and 6 Y at 3.48 Å"}, "lowest_mixture_of_other_formulas": [{"formula": "Y4Au10In3", "space_group": "Cmce", "share_of_atoms": 0.654, "formation_energy_eV_per_atom": -0.759, "structure_is_by_analogy": true}, {"formula": "YAuIn", "space_group": "P-62m", "share_of_atoms": 0.288, "formation_energy_eV_per_atom": -0.868, "structure_is_from": "the Materials Project"}, {"formula": "AuIn2", "space_group": "Fm-3m", "share_of_atoms": 0.058, "formation_energy_eV_per_atom": -0.312, "structure_is_from": "the Materials Project"}], "energy_above_that_mixture_meV_per_atom": -10}, "measured": ["Measured at an unlisted temperature: a = 6.893 Å (Besnus et al., Journal of the Less Common Metals, 1986; COD 1510435). The relaxed volume is 2.5% larger.", "Measured: volume 20.58 Å³/atom (diffraction).", "Measured: volume 20.47 Å³/atom (diffraction)."], "notes_on_the_results": {"notes": ["Another structure of this formula, one from Alexandria in space group P6_3/mmc, lies 3 meV per atom above the crystal, which counts as a tie, and its volume is about 4% larger.", "The relaxed crystal is itself among the listed phases, one from the Materials Project, and the Materials Project or the COD lists a sample in its space group.", "No lower state came from starting with parallel or opposed spins."]}, "run_times": {"relaxation_and_ground_state": ["r²SCAN single point, 9 runs: from 1 s (4 atoms, 432 k-points, light settings) to 13 s (8 atoms, 256 k-points, spin-polarised, light settings) on 4 vCPUs, summing to 56 s.", "r²SCAN relaxation, 2 runs (4 atoms, 4 steps): 5 s (432 k-points) and 32 s (14×14×14 k-mesh) on 4 vCPUs.", "r²SCAN single point with band energies (4 atoms, 8×8×8 k-mesh, bands at 108 k-points): 4 s on 4 vCPUs (AMD EPYC).", "r²SCAN single point with density of states (4 atoms, 12×12×12 k-mesh): 5 s on 4 vCPUs (AMD EPYC).", "r²SCAN+SOC single point with density of states (4 atoms, 12×12×12 k-mesh): 8 s on 16 vCPUs (AMD EPYC).", "Together these used 8.9 vCPU-minutes."]}}